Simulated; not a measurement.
{"formula": "Ti2Mo2C3", "space_group": "C2/m", "property": "electric field gradients and quadrupole couplings", "method": {"name": "r²SCAN", "program": "dft", "known_error": "In our tests on 74 crystals, 83 quadrupole couplings of various elements lay typically 10% from the measured ones, and within 25% four times in five, though small ones can be far off."}, "notes": ["The gradients are for atoms at rest. Vzz is the tensor's principal value of largest size. A coupling is the size of eQVzz/h, for the isotope's tabulated quadrupole moment Q (Stone, IAEA, INDC(NDS)-0833, 2021). A site's number counts its element's sites in the structure's order."], "caution": "Some of these results are doubtful; see the notes after them.", "values": {"sites": {"Ti": {"Vzz_1e21_V_per_m2": -4.17, "asymmetry": 0.52, "Vzz_axis": "towards a neighbouring C", "isotope": "49Ti", "quadrupole_coupling_size_MHz": 24.9, "highest_NQR_line_MHz": 5.18}, "Mo": {"Vzz_1e21_V_per_m2": -2.09, "asymmetry": 0.46, "isotope": "95Mo", "quadrupole_coupling_size_MHz": 1.11, "highest_NQR_line_MHz": 0.322}, "C1": {"Vzz_1e21_V_per_m2": 0.4, "asymmetry": 0.16}, "C2": {"Vzz_1e21_V_per_m2": 0.38, "asymmetry": 0.35}}}, "structure": {"cell": {"a": 10.008, "b": 3.067, "c": 5.309, "beta": 100.15}, "sites": [["Ti", "4i", 0.1324, 0, 0.3706], ["Mo", "4i", 0.3727, 0, 0.1053], ["C", "2a", 0, 0, 0], ["C", "4i", 0.2504, 0, 0.7426]], "relaxed_in": "r²SCAN", "starting_structure": "a calculated one from the Alexandria database"}, "ground_state": {"method": "r²SCAN", "program": "dft", "energy_above_hull_meV_per_atom": 127, "magnetic_order": "none"}, "notes_on_the_results": {"notes": ["At Mo, C1 and C2, a coarser mesh of k-points may change the gradient by up to a quarter, or by 0.04 × 10²¹ V/m² where it is small.", "The remaining notes are on the crystal's structure and ground state.", "Another structure of this formula, one from Alexandria in space group C2/m too but with its atoms arranged differently, lies 92 meV per atom below the crystal."]}, "run_times": {"this_property": ["r²SCAN single point with electric field gradients, 2 runs (7 atoms): 11 s (2,646 k-points) and 19 s (5,120 k-points) on 16 vCPUs (AMD EPYC)."]}}